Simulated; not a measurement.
{"material": "AlN with Y on 16.7% of the cation sites, as a (0001) film at +2% biaxial strain", "series": ["AlN with 8 X on cation sites, in a cell of 48 formula units, as a film at +2% strain: the element X changes", "AlN with n Y on cation sites, in a cell of 48 formula units, as a film at +2% strain: the number n changes", "AlN with 8 Y on cation sites, in a cell of 48 formula units, as a film: the strain changes", "Wurtzites with 8 Y on cation sites, in a cell of 48 formula units, as a film at +2% strain: the host changes"], "method": "Plane-wave PAW DFT in our DFT code, with static nuclei, in a neutral periodic cell of 48 formula units, Al40Y8N48. Structures were searched with the learned potential PET-MAD, which also proposed the steps, and relaxed on r²SCAN+rVV10's forces at the k-point (¼, ¼, ¼). Values in r²SCAN, PBEsol and LDA are each relaxed again in that functional, on its own lattice, and HSE06's are single points on the r²SCAN+rVV10 structures. Energies, gaps and charges are taken on four k-points that include Γ, after a search for lower electronic states, which also tries spin in the main method, and in the others if the gap is narrow. A gap is between the last filled and the first empty level there, a defect's included. The smooth cutoff is centred at 570 eV, or 510 eV in HSE06. The film is a bulk cell with no surfaces, whose plane is held at this strain from the same composition's stress-free wurtzite phase (positive is tensile). Its height is free. The cations are in one fixed quasi-random arrangement. Coordinations are Hoppe's effective ones, with their weighted bond lengths. The layered structure is the wurtzite's own cell, relaxed with each column's mean buckling held at zero, so it needn't be a minimum. Two cells' levels are lined up by the mean electrostatic potential at their N atoms. There is no vibrational, surface or interface energy.", "known_errors": ["The checks against measurements give mean differences, for r²SCAN+rVV10 unless another method is named. Our marks were set beforehand. A value's is in brackets, and changes between compositions or stresses have to be within 50% of their size, with 80% going the right way.", "The lattice constant a, against AlScN and GaScN films: 0.8% off on 13 values (mark 1%); the changes are 31% off; 9 of 9 go the right way. This met our marks.", "The ratio c/a, against AlScN, AlBN, GaScN and ZnMgO films: 0.9% off on 20 values (mark 1.5%); the changes are 33% off; 12 of 12 go the right way. This met our marks.", "The HSE06 gap, against AlScN, AlBN, AlYN and ZnMgO films: 12% off on 13 values (mark 10%); the changes are 39% off; 7 of 8 go the right way. This missed our marks.", "The dopant's share past which rock salt is lower than wurtzite, against where it first appears in films: 33% off on 4 values (mark 25%). This missed our marks. It's 49% against 35 to 40% in AlScN, 37% against 58% in ZnMgO, and 19% against 30% in AlCrN.", "Other dopants weren't checked, nor the effects of vacancies or strain.", "VASP's r²SCAN+rVV10 differs by 1% on 7 energies (of 339 meV per formula unit on average).", "In undoped crystals, on 33 energies (of 350 meV per formula unit on average), the differences from the RPA are 3% for r²SCAN+rVV10, 5% for r²SCAN, 9% for PBEsol, 6% for LDA and 4% for HSE06.", "A doped cell's stress-free phases are searched twice, the second time harder. So a lower form may remain.", "Another quasi-random arrangement of the dopants changed 36 energies between phases by 5% on average, and 27 meV per formula unit at most."], "energy_over_the_wurtzite_phase_meV_per_formula_unit": {"layered hexagonal (held flat)": {"r²SCAN+rVV10": 277.3, "r²SCAN": 283.3, "PBEsol": 235.0, "LDA": 238.9, "HSE06": 270.9, "methods_agree_on_the_sign": "yes"}}, "lowest_of_these": {"r²SCAN+rVV10": "wurtzite", "r²SCAN": "wurtzite", "PBEsol": "wurtzite", "LDA": "wurtzite", "HSE06": "wurtzite"}, "changes": {"from": "AlN with Y on 16.7% of the cation sites, as a (0001) film at 0% biaxial strain", "the layered hexagonal (held flat) phase's energy over the wurtzite phase's, in meV per formula unit": {"r²SCAN+rVV10": -121.9, "r²SCAN": -118.8, "PBEsol": -120.3, "LDA": -125.4, "HSE06": -119.9, "methods_agree_on_the_sign": "yes"}, "the wurtzite phase's gap, in eV": {"r²SCAN+rVV10": -0.15, "r²SCAN": -0.15, "PBEsol": -0.15, "LDA": -0.13, "HSE06": -0.2, "methods_agree_on_the_sign": "yes"}, "the wurtzite phase's last filled and first empty levels, in eV": {"HSE06": [0.07, -0.12]}}, "phases": {"wurtzite": {"search": "PET-MAD relaxed 17 starts, of which 17 kept this phase, and r²SCAN+rVV10 refined 1.", "r²SCAN+rVV10": {"a_A": 3.288, "c_A": 4.991, "c_over_a": 1.518, "mean_u": 0.3944, "least_and_most_buckling_of_a_column_A": [0.13, 0.64], "volume_per_cation_site_A3": 23.37, "by_element": {"Al": {"coordination": 3.9, "bond_A": 1.924, "bader_charge_e": 2.49}, "Y": {"coordination": 4.2, "bond_A": 2.232, "bader_charge_e": 1.99}, "N": {"coordination": 3.7, "bond_A": 1.942, "bader_charge_e": -2.4}}, "mean_stress_in_the_plane_GPa": 6.8}, "r²SCAN": {"a_A": 3.293, "c_A": 5.001}, "PBEsol": {"a_A": 3.295, "c_A": 4.981}, "LDA": {"a_A": 3.27, "c_A": 4.939}, "gap_eV": {"r²SCAN+rVV10": 3.73, "r²SCAN": 3.75, "PBEsol": 3.1, "LDA": 3.28, "HSE06": 4.45}}, "layered hexagonal (held flat)": {"r²SCAN+rVV10": {"a_A": 3.288, "c_A": 4.537, "c_over_a": 1.38, "mean_u": 0.5, "least_and_most_buckling_of_a_column_A": [0.0, 0.0], "volume_per_cation_site_A3": 21.24, "by_element": {"Al": {"coordination": 3.7, "bond_A": 1.885, "bader_charge_e": 2.51}, "Y": {"coordination": 4.6, "bond_A": 2.188, "bader_charge_e": 1.95}, "N": {"coordination": 3.5, "bond_A": 1.904, "bader_charge_e": -2.42}}, "mean_stress_in_the_plane_GPa": -14.4}, "r²SCAN": {"a_A": 3.293, "c_A": 4.554}, "PBEsol": {"a_A": 3.295, "c_A": 4.513}, "LDA": {"a_A": 3.27, "c_A": 4.468}, "gap_eV": {"r²SCAN+rVV10": 2.47, "r²SCAN": 2.52, "PBEsol": 2.0, "LDA": 1.95, "HSE06": 3.17}, "last_filled_and_first_empty_levels'_shifts_from_the_wurtzite_phase_eV": {"HSE06": [1.19, -0.1]}}}, "r²SCAN+rVV10_structure_of_the_wurtzite_phase": {"cell_A": [[9.865, 0.0, 0.0], [0.0, 11.391, 0.0], [0.0, 0.0, 9.982]], "fractional_positions": {"Al": "0.0030 0.0007 0.0007; 0.1617 0.2467 0.9986; 0.9967 0.1611 0.2493; 0.1600 0.4076 0.2461; 0.9921 0.0005 0.5020; 0.1544 0.2508 0.4996; 0.9970 0.1661 0.7500; 0.1602 0.4088 0.7548; 0.0106 0.5056 0.9961; 0.1569 0.7564 0.0028; 0.0048 0.6757 0.2513; 0.1536 0.9236 0.2480; 0.9935 0.4988 0.5086; 0.1514 0.7590 0.5042; 0.9950 0.6690 0.7508; 0.1564 0.9226 0.7557; 0.3273 0.9993 0.0040; 0.4995 0.2513 0.0067; 0.3282 0.1753 0.2454; 0.5077 0.3998 0.2521; 0.5058 0.2423 0.4950; 0.3287 0.1579 0.7545; 0.3304 0.4886 0.0137; 0.4960 0.7548 0.9980; 0.5072 0.9258 0.2552; 0.5128 0.7557 0.5118; 0.4979 0.9195 0.7508; 0.8336 0.2500 0.9942; 0.6714 0.1589 0.2565; 0.6760 0.9971 0.5051; 0.8336 0.2500 0.5072; 0.6679 0.1646 0.7441; 0.8412 0.4198 0.7560; 0.6633 0.4983 0.9983; 0.8478 0.7519 0.9985; 0.8406 0.9203 0.2561; 0.6793 0.5011 0.5124; 0.8351 0.7494 0.5077; 0.6782 0.6735 0.7563; 0.8434 0.9141 0.7478", "Y": "0.3297 0.0036 0.4856; 0.5055 0.4023 0.7426; 0.3266 0.6731 0.2360; 0.3271 0.4903 0.4765; 0.3263 0.6716 0.7437; 0.6700 0.0014 0.9879; 0.8446 0.4124 0.2412; 0.6700 0.6732 0.2406", "N": "0.9971 0.0046 0.1916; 0.1565 0.2460 0.1888; 0.9941 0.1634 0.4440; 0.1293 0.4043 0.4336; 0.9977 0.0057 0.6929; 0.1622 0.2447 0.6950; 0.9978 0.1649 0.9408; 0.1664 0.4109 0.9472; 0.0293 0.5192 0.1834; 0.1462 0.7700 0.1887; 0.9969 0.6633 0.4457; 0.1382 0.9127 0.4359; 0.0032 0.5009 0.7015; 0.1374 0.7668 0.6928; 0.0041 0.6662 0.9398; 0.1648 0.9201 0.9481; 0.3300 0.0059 0.2071; 0.5050 0.2381 0.1971; 0.3277 0.1975 0.4333; 0.5314 0.4041 0.4518; 0.3251 0.9949 0.7082; 0.4954 0.2147 0.6813; 0.3320 0.1666 0.9492; 0.4943 0.4152 0.9629; 0.3351 0.4698 0.2130; 0.4990 0.7790 0.1817; 0.3321 0.6926 0.4731; 0.5245 0.9111 0.4453; 0.3135 0.4849 0.6949; 0.5242 0.7609 0.7007; 0.3277 0.6603 0.9795; 0.4766 0.9108 0.9380; 0.6728 0.9990 0.2107; 0.8318 0.2258 0.1842; 0.6732 0.1616 0.4490; 0.8341 0.4153 0.4652; 0.6737 0.9983 0.7059; 0.8332 0.2522 0.6984; 0.6632 0.1923 0.9314; 0.8402 0.4194 0.9544; 0.6502 0.4880 0.1847; 0.8567 0.7645 0.1879; 0.6706 0.6644 0.4642; 0.8349 0.9135 0.4501; 0.6894 0.5122 0.7047; 0.8372 0.7520 0.6975; 0.6703 0.6704 0.9548; 0.8591 0.9073 0.9354"}}, "run_times": ["one phase's search with PET-MAD, and its r²SCAN+rVV10 relaxations in our DFT code (96 atoms): 133 s on 4 vCPUs (AMD EPYC).", "one phase's search with PET-MAD, and its r²SCAN+rVV10 relaxations in our DFT code (96 atoms): 184 s on 8 vCPUs (AMD EPYC).", "one phase's r²SCAN+rVV10 relaxations in our DFT code as a clamped film, with starts and steps from PET-MAD (96 atoms): 313 s on 8 vCPUs (Intel Xeon).", "one route's r²SCAN+rVV10 relaxations and elastic bands in our DFT code, with starts and steps from PET-MAD (96 atoms): 729 s on 8 vCPUs (Intel Xeon).", "r²SCAN+rVV10 single points in our DFT code, with a search for lower electronic states and Bader charges (96 atoms): 806 s on 8 vCPUs (Intel Xeon).", "the phases, bands and saddle relaxed again in r²SCAN, in our DFT code, with steps from PET-MAD (96 atoms): 464 s on 8 vCPUs (Intel Xeon).", "r²SCAN single points in our DFT code, with a search for lower electronic states (96 atoms): 180 s on 8 vCPUs (AMD EPYC).", "the phases, bands and saddle relaxed again in PBEsol, in our DFT code, with steps from PET-MAD (96 atoms): 368 s on 8 vCPUs (Intel Xeon).", "PBEsol single points in our DFT code, with a search for lower electronic states (96 atoms): 81 s on 8 vCPUs (AMD EPYC).", "the phases, bands and saddle relaxed again in LDA, in our DFT code, with steps from PET-MAD (96 atoms): 309 s on 8 vCPUs (Intel Xeon).", "LDA single points in our DFT code, with a search for lower electronic states (96 atoms): 54 s on 8 vCPUs (AMD EPYC).", "HSE06 single points in our DFT code, with a search for lower electronic states (96 atoms): 23 s on one H100."]}